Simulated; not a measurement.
{"material": "amorphous Hf₀.₅Mg₀.₅O₀.₉₁N₀.₃₉ on 4H-SiC", "family": "amorphous insulators on GaN and silicon carbide", "design": {"channel": "4H-SiC", "host": "Hf", "guest": "Mg", "share": 0.5, "nitrogen": 0.3}, "what": "one cell of amorphous Hf₀.₅Mg₀.₅O₀.₉₁N₀.₃₉", "formula": "Hf25Mg25N20O45", "method": "Quenched from the melt with the learned potential PET-MAD, which also gave the vibrations, and relaxed with its cell in r²SCAN (our DFT code). The gap with vibrations is from one snapshot, so its difference from the gap at rest is noisy. A gap is at Γ. It passes over one filled level for every 20 anions, and up to as many empty ones that are spread over fewer than ten atoms. The optical permittivity is from r²SCAN in VASP.", "check_against_measurements": {"summary": "Barriers for holes were compared with 18 photoemission values from three groups, mostly of simple oxides on GaN. A change of insulator within one group's values was 0.63 eV off, against 1.03 eV for predicting no change, but among the metal oxides alone it was hardly better than predicting no change. Barriers for electrons failed the same check (1.6 eV off, no better than no change), and oxynitrides, the interface's own dipole and the other properties are unchecked.", "properties": {"barrier for holes": {"bar": "missed, with an error in a change of 0.63 eV, where 0.5 was allowed and predicting no change gives 1.03", "least_change_taken_as_resolved": "0.65 eV"}}, "failed": {"barrier for electrons": "an error in a change of 1.63 eV, against a bar of 0.50 and 1.60 for predicting no change"}}, "known_limit": "Against 12 measured cases on GaN and SiC, ten of this method's conduction edges were within about 0.8 eV, as often high as low. MgO's was about 3 eV too low, and that of an oxide of Al and Ti 1.5 eV too high. So a change in the barrier for electrons between insulators was no better than predicting none.", "caveats": ["By our own rule, a cell is partly crystallised if its cations' strongest Bragg peak is over half a perfect crystal's. Glassy ones have 0.15 to 0.4 of it, and some lie between.", "The hybrid's gaps of these glasses can miss those of real films by about 2 eV either way. Silica's is 9.9 eV against a measured 8.9 (Afanas'ev and Stesmans, 2000), and MgO's barriers on GaN are 2.3 eV for holes and 0.1 for electrons, against a measured 1.2 and 2.8 (Supardan and colleagues, 2019)."], "quench_ps": 14.7, "partly_crystallised": false, "density_g_cm3": 6.947, "optical_permittivity_zz": 4.506, "gap_ev": {"r2scan": 3.194, "hse06": 3.958, "dielectric_dependent_pbe0": 4.466, "dielectric_dependent_pbe0_with_vibrations": 4.248}, "cations": {"Hf": {"anions_around": 5.88, "median_bond_angstrom": 2.108}, "Mg": {"anions_around": 4.76, "median_bond_angstrom": 2.064}}, "largest_force_left_ev_angstrom": 0.037, "structure_from_learned_potential": {"lattice_angstrom": [[11.302, 0.0, 0.0], [0.0, 11.302, 0.0], [0.0, 0.0, 11.302]], "sites_fractional": [["N", 0.1829, 0.9461, 0.7844], ["Hf", 0.0978, 0.8881, 0.9567], ["N", 0.3485, 0.2663, 0.1156], ["N", 0.9842, 0.3107, 0.4623], ["Hf", 0.1418, 0.3519, 0.8223], ["O", 0.9786, 0.7768, 0.5369], ["Mg", 0.3326, 0.7363, 0.5137], ["Mg", 0.0932, 0.5976, 0.8439], ["Mg", 0.9503, 0.1882, 0.3117], ["Mg", 0.2062, 0.6803, 0.2731], ["O", 0.4692, 0.5626, 0.6839], ["Hf", 0.8069, 0.2764, 0.8557], ["O", 0.9018, 0.1754, 0.132], ["Mg", 0.3922, 0.8065, 0.0439], ["O", 0.3348, 0.8975, 0.4406], ["Mg", 0.6184, 0.0918, 0.0404], ["Hf", 0.8172, 0.6942, 0.5288], ["Mg", 0.3119, 0.4937, 0.6775], ["N", 0.0632, 0.0011, 0.5418], ["Mg", 0.3405, 0.4811, 0.3978], ["N", 0.5887, 0.1868, 0.5852], ["N", 0.1317, 0.486, 0.6892], ["Mg", 0.6312, 0.8508, 0.1077], ["O", 0.5165, 0.4306, 0.0064], ["O", 0.5567, 0.817, 0.2654], ["Mg", 0.8083, 0.5486, 0.7796], ["O", 0.8352, 0.1005, 0.6784], ["N", 0.2853, 0.0565, 0.2353], ["Mg", 0.3767, 0.2925, 0.9454], ["N", 0.7081, 0.4603, 0.4964], ["O", 0.8656, 0.4065, 0.2316], ["Mg", 0.7882, 0.9785, 0.8068], ["N", 0.1809, 0.7375, 0.6561], ["O", 0.6898, 0.6757, 0.3998], ["O", 0.3412, 0.7685, 0.2076], ["O", 0.0712, 0.573, 0.1876], ["O", 0.6025, 0.5048, 0.2213], ["Hf", 0.9498, 0.715, 0.2332], ["Mg", 0.5763, 0.5905, 0.5403], ["N", 0.2594, 0.1604, 0.4559], ["Mg", 0.4195, 0.9225, 0.2772], ["Hf", 0.4775, 0.6558, 0.2499], ["Hf", 0.0561, 0.2123, 0.0425], ["N", 0.8232, 0.0895, 0.4065], ["Hf", 0.3426, 0.0748, 0.0636], ["Hf", 0.1974, 0.0055, 0.3929], ["Mg", 0.7784, 0.2926, 0.1345], ["O", 0.1961, 0.3953, 0.379], ["O", 0.5802, 0.9939, 0.4257], ["O", 0.7814, 0.8787, 0.5214], ["N", 0.7921, 0.4011, 0.9862], ["Hf", 0.422, 0.2323, 0.5026], ["O", 0.9497, 0.8786, 0.8234], ["O", 0.9095, 0.5849, 0.6395], ["Hf", 0.5567, 0.1316, 0.7641], ["Hf", 0.263, 0.2425, 0.2773], ["O", 0.0531, 0.0381, 0.0344], ["O", 0.3373, 0.5351, 0.2183], ["O", 0.8167, 0.3763, 0.7131], ["O", 0.3425, 0.3695, 0.5697], ["Hf", 0.5013, 0.3433, 0.1836], ["Hf", 0.0274, 0.4268, 0.3275], ["O", 0.0811, 0.8029, 0.3142], ["Hf", 0.6607, 0.5576, 0.0433], ["Hf", 0.7149, 0.0543, 0.5455], ["N", 0.22, 0.1943, 0.9067], ["N", 0.099, 0.302, 0.1964], ["N", 0.9244, 0.5847, 0.3923], ["O", 0.7308, 0.9872, 0.1356], ["Mg", 0.1648, 0.314, 0.5314], ["O", 0.7088, 0.1237, 0.885], ["Mg", 0.206, 0.4564, 0.1204], ["O", 0.2668, 0.924, 0.0037], ["Hf", 0.0533, 0.8778, 0.6693], ["Hf", 0.2962, 0.804, 0.7805], ["N", 0.4302, 0.3147, 0.3469], ["Mg", 0.6682, 0.339, 0.6165], ["Mg", 0.882, 0.427, 0.5572], ["O", 0.9727, 0.8209, 0.0726], ["O", 0.9275, 0.6097, 0.8959], ["Hf", 0.5926, 0.7648, 0.7856], ["O", 0.5469, 0.6924, 0.0791], ["Hf", 0.2333, 0.1101, 0.7485], ["Hf", 0.5188, 0.4713, 0.8287], ["O", 0.9781, 0.2527, 0.8802], ["Hf", 0.7535, 0.5165, 0.3364], ["N", 0.6467, 0.5964, 0.8638], ["Hf", 0.937, 0.9363, 0.4159], ["O", 0.7095, 0.8413, 0.8988], ["O", 0.4483, 0.6229, 0.4275], ["N", 0.0998, 0.4454, 0.9685], ["O", 0.0337, 0.0336, 0.2984], ["Mg", 0.6821, 0.0885, 0.2799], ["O", 0.396, 0.0885, 0.6775], ["O", 0.4852, 0.9667, 0.0914], ["Mg", 0.4606, 0.954, 0.5603], ["O", 0.3366, 0.4117, 0.8295], ["O", 0.4309, 0.8085, 0.6527], ["O", 0.5987, 0.3206, 0.784], ["N", 0.6242, 0.2193, 0.1716], ["Mg", 0.8545, 0.7572, 0.9552], ["O", 0.6192, 0.9682, 0.7088], ["N", 0.8159, 0.632, 0.114], ["Hf", 0.084, 0.6165, 0.5622], ["O", 0.4678, 0.1406, 0.9222], ["O", 0.215, 0.6189, 0.4423], ["Hf", 0.9347, 0.5019, 0.045], ["O", 0.6822, 0.6934, 0.646], ["O", 0.4418, 0.7745, 0.8814], ["O", 0.1837, 0.7291, 0.9061], ["Mg", 0.6771, 0.8484, 0.3742], ["O", 0.1182, 0.2243, 0.6784], ["Mg", 0.9721, 0.1614, 0.5824], ["Mg", 0.9091, 0.9932, 0.1418], ["O", 0.8409, 0.8402, 0.2949]]}, "structure_after_r2scan": {"lattice_angstrom": [[11.167, 0.321, 0.021], [0.321, 11.385, 0.107], [0.021, 0.107, 11.422]], "sites_fractional": [["N", 0.1755, 0.9466, 0.7748], ["Hf", 0.0978, 0.8859, 0.954], ["N", 0.3451, 0.286, 0.1172], ["N", 0.9915, 0.3026, 0.4703], ["Hf", 0.147, 0.3553, 0.8253], ["O", 0.9734, 0.7779, 0.5397], ["Mg", 0.325, 0.7346, 0.5098], ["Mg", 0.1057, 0.6045, 0.8404], ["Mg", 0.9343, 0.1911, 0.314], ["Mg", 0.2021, 0.6768, 0.2705], ["O", 0.4661, 0.5572, 0.6811], ["Hf", 0.8022, 0.2902, 0.8707], ["O", 0.8977, 0.1772, 0.1276], ["Mg", 0.3929, 0.8055, 0.0356], ["O", 0.3251, 0.891, 0.4252], ["Mg", 0.6244, 0.0946, 0.0362], ["Hf", 0.8147, 0.6944, 0.5224], ["Mg", 0.3182, 0.4786, 0.6719], ["N", 0.0664, 0.9938, 0.5242], ["Mg", 0.3402, 0.4774, 0.3979], ["N", 0.6029, 0.1924, 0.599], ["N", 0.1367, 0.4852, 0.6912], ["Mg", 0.6319, 0.8521, 0.1141], ["O", 0.5133, 0.4451, 0.0094], ["O", 0.5468, 0.8206, 0.2697], ["Mg", 0.8056, 0.5638, 0.7684], ["O", 0.8649, 0.0526, 0.6647], ["N", 0.2756, 0.0654, 0.2216], ["Mg", 0.3867, 0.2974, 0.95], ["N", 0.7074, 0.4611, 0.5094], ["O", 0.8491, 0.3767, 0.271], ["Mg", 0.7961, 0.976, 0.8111], ["N", 0.1748, 0.7373, 0.6592], ["O", 0.6757, 0.6753, 0.4088], ["O", 0.332, 0.7695, 0.1991], ["O", 0.065, 0.5646, 0.1842], ["O", 0.6035, 0.508, 0.2229], ["Hf", 0.9389, 0.7071, 0.2327], ["Mg", 0.5731, 0.5985, 0.5463], ["N", 0.2751, 0.1513, 0.452], ["Mg", 0.4016, 0.9197, 0.2589], ["Hf", 0.4742, 0.6589, 0.2525], ["Hf", 0.0546, 0.2095, 0.0452], ["N", 0.8143, 0.0837, 0.3992], ["Hf", 0.3397, 0.0779, 0.0531], ["Hf", 0.193, 0.0118, 0.3869], ["Mg", 0.7755, 0.3003, 0.1422], ["O", 0.1958, 0.3922, 0.3774], ["O", 0.5658, 0.009, 0.4384], ["O", 0.7686, 0.8748, 0.5181], ["N", 0.797, 0.411, 0.0012], ["Hf", 0.4372, 0.223, 0.496], ["O", 0.9529, 0.873, 0.8317], ["O", 0.9123, 0.5808, 0.6308], ["Hf", 0.5633, 0.13, 0.7657], ["Hf", 0.2658, 0.2438, 0.2731], ["O", 0.0478, 0.0379, 0.0238], ["O", 0.3372, 0.5391, 0.2224], ["O", 0.8199, 0.3809, 0.7243], ["O", 0.3477, 0.3578, 0.5643], ["Hf", 0.4997, 0.3517, 0.1831], ["Hf", 0.0232, 0.4184, 0.3293], ["O", 0.0668, 0.7951, 0.3116], ["Hf", 0.6619, 0.5638, 0.0435], ["Hf", 0.719, 0.0489, 0.5448], ["N", 0.2261, 0.1921, 0.9182], ["N", 0.0922, 0.3017, 0.1958], ["N", 0.9147, 0.5807, 0.3854], ["O", 0.7315, 0.9859, 0.1367], ["Mg", 0.1742, 0.303, 0.5301], ["O", 0.7243, 0.1279, 0.8812], ["Mg", 0.2124, 0.4533, 0.1197], ["O", 0.2703, 0.9326, 0.9902], ["Hf", 0.0413, 0.8875, 0.6648], ["Hf", 0.2956, 0.8036, 0.7714], ["N", 0.4371, 0.3113, 0.3454], ["Mg", 0.6677, 0.346, 0.6316], ["Mg", 0.8875, 0.4209, 0.5669], ["O", 0.9779, 0.8207, 0.0742], ["O", 0.931, 0.6137, 0.8859], ["Hf", 0.601, 0.7761, 0.7896], ["O", 0.5453, 0.7003, 0.0832], ["Hf", 0.2413, 0.1055, 0.7636], ["Hf", 0.5184, 0.4801, 0.834], ["O", 0.9806, 0.2661, 0.8868], ["Hf", 0.7444, 0.5091, 0.3494], ["N", 0.6456, 0.5995, 0.8651], ["Hf", 0.9376, 0.9268, 0.4047], ["O", 0.7112, 0.8421, 0.9072], ["O", 0.4439, 0.6208, 0.4267], ["N", 0.1126, 0.4545, 0.9648], ["O", 0.0252, 0.0302, 0.2895], ["Mg", 0.6792, 0.0913, 0.274], ["O", 0.4024, 0.087, 0.6835], ["O", 0.4829, 0.9646, 0.088], ["Mg", 0.435, 0.9576, 0.5474], ["O", 0.3406, 0.4056, 0.827], ["O", 0.4262, 0.8121, 0.641], ["O", 0.606, 0.3277, 0.7987], ["N", 0.6224, 0.2231, 0.1609], ["Mg", 0.8618, 0.7608, 0.9586], ["O", 0.6306, 0.9676, 0.7227], ["N", 0.8174, 0.6379, 0.1059], ["Hf", 0.0862, 0.6176, 0.5676], ["O", 0.4768, 0.1438, 0.926], ["O", 0.2113, 0.6171, 0.4426], ["Hf", 0.9441, 0.5112, 0.0333], ["O", 0.6903, 0.6909, 0.6548], ["O", 0.4452, 0.7778, 0.8733], ["O", 0.1959, 0.7298, 0.9074], ["Mg", 0.6613, 0.851, 0.3813], ["O", 0.1295, 0.2182, 0.6832], ["Mg", 0.9858, 0.153, 0.5814], ["Mg", 0.9123, 0.9975, 0.136], ["O", 0.8269, 0.8285, 0.304]]}, "run_times": ["r²SCAN and HSE06 on the channel's crystal in our DFT code (8 atoms): 8 s on 16 vCPUs (Intel Xeon).", "melt, quench and vibrations of the glass with PET-MAD, 6 runs (115 atoms): 2,309 to 3,335 s each on 4 vCPUs (AMD EPYC).", "r²SCAN relaxation of the glass in our DFT code, 6 runs (115 atoms): 183 to 632 s each on 16 vCPUs (AMD EPYC, Intel Xeon).", "levels of the glass in our DFT code, once with HSE06 and twice with dielectric-dependent PBE0, 6 runs (115 atoms): 439 to 1,338 s each on 16 vCPUs (AMD EPYC, Intel Xeon).", "melt and quench of the insulator on the channel with PET-MAD, 10 runs (289 atoms): 1,549 to 2,110 s each on 16 vCPUs (AMD EPYC).", "r²SCAN relaxation of the stack in our DFT code, 10 runs (385 atoms): 324 to 652 s each on 16 vCPUs (Intel Xeon)."]}